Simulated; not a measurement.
{"property": "adsorption energy", "adsorbate": "TiCp(NMe2)3", "adsorbate_name": "(cyclopentadienyl)tris(dimethylamido)titanium", "adsorbate_formula": "C11H23N3Ti", "surface": "α-cristobalite SiO₂(101) with 4.9 single silanols per nm²", "series": ["Adsorption of compounds of Ti on α-cristobalite SiO₂(101) with 4.9 single silanols per nm², changing the ligands", "Adsorption of the compounds MCp(NMe2)3 on α-cristobalite SiO₂(101) with 4.9 single silanols per nm², changing the central atom M", "Adsorption of TiCp(NMe2)3 on the metals, nitrides and oxides that meet in selective deposition, changing the surface"], "definition": "The energy of the slab with one adsorbate, less those of the relaxed clean slab and the free adsorbate, so that a negative one means binding. It has no zero-point, thermal or spin–orbit term.", "method": "Plane-wave PAW DFT, with a dipole correction and Gaussian smearing of 0.01 eV, extrapolated to none. r²SCAN+rVV10 relaxed the slabs at a cutoff of 570 eV with the Γ point. rev-vdW-DF2, RPBE-D3, HSE06-D3 and ωB97M-V are self-consistent single points on those structures, at 510 eV (570 for ωB97M-V). D3 is the dftd3 library's, with zero damping for RPBE and Becke–Johnson damping for HSE06. The free adsorbate is in a box, at Γ, relaxed from a conformer that the learned potential OrbMol chose. The DFT code's cutoffs are the middle of a smooth edge, and its single points have its search for lower electronic states. The slab's runs have no spin, and that with the adsorbate was tested for a magnetic state.", "slab": "The slab was cut from the bulk crystal, with two sheets of tetrahedra. Its lowest layers are held at the bulk's places, and their cut bonds are capped with H. Its top was annealed with the learned potential PET-MAD-S 1.6, and r²SCAN+rVV10 then chose among several forms. Its cell has 64 O, 32 Si and 16 H, and one adsorbate on one side, which is 0.61 per nm².", "search": "The learned potential PET-MAD with D3 and another learned potential proposed poses from 240 starts and 48 further moves. DFT took a few steps in 14 trials, and went on to relax 5. The search was for the whole molecule, and didn't look for its reactions, whose products may lie much lower. A further search with PET-MAD, from 80 more starts, let the molecule's ligands slip on its metal, and DFT's trials include its best whole poses. Starts were put in contact, so a barrier may lie between the gas and a structure here.", "known_errors": "Against 14 measured energies of small molecules on hydroxylated silica, r²SCAN+rVV10 failed our check. It missed them by 0.51 eV on average (95% of their mean), mostly binding too strongly, and changes between like cases by 0.30 eV (326%). The other methods' errors in the energies were 83% in rev-vdW-DF2, 78% in RPBE-D3, 101% in HSE06-D3 and 93% in ωB97M-V. All but one of those cases set a powder against the best site of a small patch of glass, which has deep hollows and strained Si. They leave out additions across a Si–O bond, by a rule made after the first results. On quartz, the one crystal, r²SCAN+rVV10's error was 5%. None of those adsorbates had Ti. In 76 adsorptions of molecules on silicon and, less often, its oxide and nitride, mostly weak ones, the mean differences from our values corrected to CCSD(T) were 8% (0.05 eV) for r²SCAN+rVV10, 10% for rev-vdW-DF2, 12% for ωB97M-V, 15% for RPBE-D3 and 17% for HSE06-D3. In 70 random cases, two searches that were at least as thorough as this one differed by over 0.05 eV in five (by up to 1.2 eV, or about 50%), and in a sixth only one of them found a minimum with the molecule whole. So a lower structure is missed in a few per cent or more. In 25 cases, 1.3 to 2 times the area moved the energy by 0.02 eV on average (1%), and 0.19 at most. In 27 cases on nine crystalline faces, a slab half as thick again moved it by 0.01 eV on average (1%) and 0.08 at most, but on rutile TiO₂(110) the thickness moved it by up to 0.3 eV (12%).", "adsorption_energy_eV": {"r²SCAN+rVV10": -1.07, "rev-vdW-DF2": -0.91, "RPBE-D3": -0.91, "HSE06-D3": -1.09, "ωB97M-V": -1.08}, "agreement": "The 5 functionals agree on the sign. They span 0.18 eV, or 17% of r²SCAN+rVV10's value.", "log10_of_the_desorption_rate_per_s": {"about": "Only an estimate, which takes the binding energy for the barrier. Its prefactor of 1e16 per second is assumed, and could be off by two or three powers of ten. Each 0.1 eV of error in the energy is about another, and r²SCAN+rVV10 mostly binds too strongly, so the true rate is probably higher, and may lie outside the range. A reaction may come first.", "150 °C": {"r²SCAN+rVV10": 3, "range_over_the_functionals": [3, 5]}, "300 °C": {"r²SCAN+rVV10": 7, "range_over_the_functionals": [6, 8]}}, "in_r²SCAN+rVV10": {"geometry": {"about": "A bond here is a distance within 0.4 Å of the sum of two covalent radii, or 0.3 Å with H.", "binding": "No atom of it is within bonding distance of the surface. It accepts 1 hydrogen bond.", "hydrogen_bonds_ang": [{"surface O–H···N": 1.78}], "height_of_its_lowest_C_over_the_outermost_O_ang": 1.32, "its_most_changed_bonds_free_and_adsorbed_ang": {"Ti–N": [[1.938, 1.989], [1.926, 1.908], [1.927, 1.919]], "Ti–C": [[2.426, 2.398], [2.404, 2.38], [2.406, 2.388], [2.442, 2.427]], "C–N": [[1.455, 1.465], [1.447, 1.457], [1.449, 1.457], [1.442, 1.446]]}, "largest_move_in_the_slab_but_for_H_ang": {"O": 0.36}, "shortest_distance_to_its_periodic_images_ang": 6.11}, "parts_of_the_energy_eV": {"straining_the_slab": 0.28, "straining_the_adsorbate": 0.09, "between_its_periodic_images_without_the_slab": -0.01, "joining_the_two_in_those_shapes": -1.43}, "rVV10's_term_within_the_whole_eV": -0.57, "bader_charges_e": {"net_on_the_adsorbate's_atoms": 0.11, "at_its_closest_bonds_before_and_after": {"surface H (which had bonds to 1 O)": [0.62, 0.63], "adsorbate N (which had bonds to 2 C and 1 Ti)": [-1.18, -1.21]}}, "dipole_of_the_free_adsorbate_debye": 0.49, "shift_of_the_vacuum_level_on_adsorption_eV": -0.67, "structure": {"about": "In Å, from the slab's nearest atom, with z along the outward normal.", "cell_ang": [[12.857, 0.0, 0.0], [-2.052, 12.692, 0.0], [0.0, 0.0, 32.0]], "adsorbate": ["Ti 1.14 1.59 1.96", "C 3.32 2.29 2.60", "C 2.76 3.34 1.83", "C 2.60 2.87 0.51", "C 3.05 1.53 0.46", "C 3.49 1.17 1.76", "H 3.55 2.33 3.66", "H 2.48 4.31 2.20", "H 2.17 3.41 -0.32", "H 3.00 0.89 -0.41", "H 3.87 0.20 2.06", "C -0.25 -1.03 2.29", "N 0.81 -0.33 1.56", "C 1.68 -1.35 0.97", "H -0.91 -1.57 1.60", "H -0.84 -0.35 2.90", "H 0.19 -1.78 2.96", "H 2.43 -0.92 0.31", "H 1.08 -2.05 0.39", "H 2.19 -1.93 1.75", "C -0.14 2.64 4.50", "N 0.62 1.62 3.81", "C 1.27 0.72 4.73", "H -0.64 3.29 3.78", "H 0.51 3.26 5.14", "H -0.90 2.19 5.16", "H 1.96 1.26 5.41", "H 1.85 -0.03 4.20", "H 0.54 0.20 5.36", "C -0.35 3.97 0.60", "N -0.26 2.68 1.25", "C -1.59 2.08 1.31", "H 0.58 4.53 0.67", "H -1.14 4.58 1.06", "H -0.61 3.86 -0.46", "H -2.02 2.00 0.30", "H -1.56 1.09 1.75", "H -2.26 2.71 1.90"], "nearest_atoms_of_the_slab": ["H 0.00 0.00 0.00", "H 0.81 -3.60 -0.85", "H 4.73 2.59 -0.52", "O -3.98 3.17 -0.79", "O -0.10 -3.70 -1.15", "O 2.29 3.94 -2.84", "O 1.73 5.99 -1.24", "O 1.10 1.64 -2.18", "H 2.66 6.01 -0.97", "O -0.09 4.96 -2.92", "H -2.86 -0.33 -0.85", "O -0.53 -0.06 -0.85", "H -4.57 2.42 -0.68", "O 3.59 1.72 -3.01", "O 3.23 -3.35 -0.90", "O -2.61 4.82 -2.22", "Si 2.12 2.37 -3.20", "O -1.49 1.50 -2.67", "O 2.22 -1.72 -2.65", "O 5.28 2.91 -1.26", "Si 1.46 5.32 -2.71", "Si 3.54 -2.59 -2.31", "O -3.77 -0.42 -1.16", "Si 5.11 2.15 -2.69", "Si -1.57 5.56 -3.20", "Si -0.18 0.64 -2.25", "H 3.56 -4.25 -0.81", "O 4.81 -1.59 -2.20"]}}, "orbital_levels_from_the_vacuum_eV": {"about": "A thin slab's edges differ from a thick crystal's, and may be those of either face. An empty level within 1.2 eV of the vacuum is left out.", "r²SCAN+rVV10": {"clean_slab_over_the_whole_zone": {"highest_filled": -8.31, "lowest_empty": -1.59}, "free_adsorbate": {"highest_filled": -4.65, "lowest_empty": -1.57}, "with_the_adsorbate_on_the_mesh": {"highest_filled": -4.92, "lowest_empty": -1.71, "shares_of_those_on_the_adsorbate": [0.99, 0.99]}}, "HSE06": {"clean_slab_over_the_whole_zone": {"highest_filled": -9.17, "lowest_empty": -1.4}, "free_adsorbate": {"highest_filled": -5.22}, "with_the_adsorbate_on_the_mesh": {"highest_filled": -5.49, "lowest_empty": -1.27, "shares_of_those_on_the_adsorbate": [0.99, 0.99]}}}, "runs_below": "They are those on the slab with its adsorbate, and any that ran out of memory. The references' had like inputs, and are left out with their warnings. The first steps were stopped after six on purpose, which the DFT code can call a failure.", "run_times": ["run in the DFT code that needed more memory, 3 runs: 73 to 243 s each on 8 vCPUs (AMD EPYC).", "relaxations with a learned potential, and not DFT (150 atoms): 52 s on one shared H100.", "search for poses with the learned potential PET-MAD-S 1.6.0 and D3, 2 runs (150 atoms): 1,612 to 1,729 s each on 16 vCPUs (AMD EPYC, Intel Xeon).", "r²SCAN+rVV10 first steps from several poses in the DFT code, 4 runs (150 atoms): 216 to 904 s each on 8 vCPUs (AMD EPYC).", "r²SCAN+rVV10 relaxation, 7 runs (150 atoms): 204 to 653 s each on 8 vCPUs (AMD EPYC, Intel Xeon).", "r²SCAN+rVV10 single point, 2 runs (150 atoms): 216 to 277 s each on 16 vCPUs (AMD EPYC).", "rev-vdW-DF2 and RPBE single points (150 atoms): 48 s on 8 vCPUs (AMD EPYC).", "HSE06 single point (150 atoms): 21 s on one H200.", "ωB97M-V single point (150 atoms): 23 s on one H200."]}